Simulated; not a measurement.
{"formula": "ZrTa4Mn5", "space_group": "P4/mmm", "property": "relaxed structure and formation energy", "method": {"name": "r²SCAN", "program": "our DFT code", "known_error": "On alloys and other crystals with few anions or none in our tests, it missed measured formation enthalpies by 0.05 eV per atom and volumes by 1.5% on average. Its competing phases and elements may have used any of our builds. Put on one zero, their energies agreed within 0.13 meV per atom in nine of ten, but about one magnetic run in fifty ended in another state."}, "notes": ["A learned potential took the relaxation's first steps, and DFT finished it. No distortion of lower symmetry was looked for, except any that an order of spins or orbitals brings, so the crystal may be unstable against one.", "The values with spin–orbit coupling rest on a further run, with no atom moved. All the others leave it out. In our tests on six compounds, our DFT code and VASP differed by 0.01 eV per atom on average in the coupling's effect on the formation energy.", "The hull is built from a list of measured and predicted phases of these elements, in the same method. Most of those were relaxed by a learned potential and then loosely by DFT, which in a few left the potential's cell as it was.", "In our tests the cohesive energies of 22 transition metals missed by 0.4 eV per atom on average, and a compound carries its elements' errors in proportion.", "The states at the Fermi level are averaged over about 0.1 eV.", "A label such as Ta1 counts that element's sites, in the structure's order.", "The formation energy is relative to ω-Zr (lower in r²SCAN than its usual form), bcc Ta and antiferromagnetic δ-Mn (lower in r²SCAN than its usual form).", "Our list of phases has no other structure of this formula, so none was compared."], "structure": {"cell": {"a": 3.064, "c": 15.395}, "sites": [["Zr", "1a", 0, 0, 0], ["Ta", "2g", 0, 0, 0.203], ["Ta", "2g", 0, 0, 0.4011], ["Mn", "1d", 0.5, 0.5, 0.5], ["Mn", "2h", 0.5, 0.5, 0.1091], ["Mn", "2h", 0.5, 0.5, 0.3041]], "relaxed_in": "r²SCAN", "before_relaxation": {"source": "a calculated one from the Alexandria database", "space_group": "P4/mmm", "cell": {"a": 3.081, "c": 15.482}, "sites": [["Zr", "1a", 0, 0, 0], ["Ta", "2g", 0, 0, 0.203], ["Ta", "2g", 0, 0, 0.4011], ["Mn", "1d", 0.5, 0.5, 0.5], ["Mn", "2h", 0.5, 0.5, 0.1093], ["Mn", "2h", 0.5, 0.5, 0.3043]]}}, "values": {"formation_energy_eV_per_atom": -0.071, "energy_above_hull_meV_per_atom": 60, "cohesive_energy_eV_per_atom": 5.44, "band_gap_eV": 0.0, "states_at_fermi_level_per_eV_per_atom": 0.36, "unenhanced_sommerfeld_coefficient_mJ_per_K2_per_mol_of_atoms": 0.85, "density_g_per_cm3": 12.52, "volume_Å3_per_atom": 14.45, "magnetic_order": "none", "formation_energy_with_spin_orbit_eV_per_atom": -0.082, "band_gap_with_spin_orbit_eV": 0.0, "states_at_fermi_level_with_spin_orbit_per_eV_per_atom": 0.36, "dimensions_of_bonding": 3, "is_polar": false, "nearest_neighbours_Å": {"Ta–Mn": 2.6, "Zr–Mn": 2.74}, "neighbours": {"Zr": "8 Mn at 2.74 Å, 4 Zr at 3.06 Å and 2 Ta at 3.12 Å", "Ta1": "8 Mn (4 at 2.60 and 4 at 2.67 Å), 5 Ta (1 at 3.05 and 4 at 3.06 Å) and 1 Zr at 3.12 Å", "Ta2": "8 Mn (4 at 2.63 and 4 at 2.65 Å) and 6 Ta (2 at 3.05 and 4 at 3.06 Å)", "Mn1": "8 Ta at 2.65 Å and 6 Mn (2 at 3.02 and 4 at 3.06 Å)", "Mn2": "4 Ta at 2.60 Å, 4 Zr at 2.74 Å and 5 Mn (1 at 3.00 and 4 at 3.06 Å)", "Mn3": "8 Ta (4 at 2.63 and 4 at 2.67 Å) and 6 Mn (1 at 3.00, 1 at 3.02 and 4 at 3.06 Å)"}, "lowest_mixture_of_other_formulas": [{"formula": "TaMn", "space_group": "Pm-3m", "share_of_atoms": 0.6, "formation_energy_eV_per_atom": -0.131, "structure_is_by_analogy": true}, {"formula": "ZrMn2", "space_group": "P6_3/mmc", "share_of_atoms": 0.3, "formation_energy_eV_per_atom": -0.171, "structure_is_from": "the Materials Project"}, {"formula": "Ta", "space_group": "P-42_1m", "share_of_atoms": 0.1, "formation_energy_eV_per_atom": -0.01, "lies_below_the_elements_reference": true, "structure_is_from": "the Materials Project"}], "energy_above_that_mixture_meV_per_atom": 60}, "notes_on_the_results": {"notes": ["This is the lowest state found from 16 collinear starts. With the two compared states relaxed and with the full k-points, this state lies 56 meV per magnetic atom below the state whose large Mn spins are parallel. The atoms that count as magnetic here are 2/5 of the Mn."]}, "run_times": {"relaxation_and_ground_state": ["The learned potential PET-OMat, first guess at the structure, which DFT may not use (10 atoms): 13 s on 4 vCPUs (AMD EPYC).", "Our DFT code, r²SCAN single point, 15 runs (10 atoms): from 9 s (256 k-points, light settings) to 34 s (576 k-points, spin-polarised) on 4 vCPUs (AMD EPYC), summing to 5.2 min.", "Our DFT code, r²SCAN single point, 10 runs (20 atoms, 128 k-points, spin-polarised, light settings): 13 to 26 s each on 16 vCPUs (AMD EPYC), summing to 2.9 min.", "Our DFT code, r²SCAN relaxation, 3 runs (10 atoms): from 9 s (288 k-points, 5 steps) to 24 s (256 k-points, spin-polarised, 8 steps) on 16 vCPUs (AMD EPYC), summing to 46 s.", "Our DFT code, r²SCAN single point (10 atoms, 256 k-points, spin-polarised, light settings): 51 s on 4 vCPUs (AMD EPYC).", "Our DFT code, r²SCAN single point (20 atoms, 128 k-points, spin-polarised, light settings): 3.0 min on 16 vCPUs (AMD EPYC).", "Our DFT code, r²SCAN single point with band energies (10 atoms, 324 k-points, bands at 162 k-points): 10 s on 16 vCPUs (AMD EPYC).", "Our DFT code, r²SCAN single point with density of states (10 atoms, 162 k-points, 1,296-point k-mesh for the density of states): 24 s on 4 vCPUs (AMD EPYC).", "Our DFT code, r²SCAN+SOC single point with density of states (10 atoms, 162 k-points, 1,296-point k-mesh for the density of states): 29 s on 16 vCPUs (AMD EPYC).", "Together these used 2.4 vCPU-hours."]}}